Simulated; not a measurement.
{"formula": "Sr8Ag", "space_group": "I4/mmm", "property": "optical response and colour of a metal", "method": {"name": "r²SCAN", "program": "dft", "known_error": "In our tests on 21 metals, its reflectance near 633 nm missed the measured one by 4 percentage points in the median, but by 19 to 28 in copper, TiN and AuAl₂, and in an earlier test by 38 in VN."}, "notes": ["The spectrum is that of independent particles, without local fields or spin–orbit coupling. The free electrons' damping isn't calculated, but taken as 0.1 eV. The transitions between bands are smeared by 0.1 eV, and their lifetimes, which would smooth peaks and dips, are left out.", "A reflectance is a flat surface's at normal incidence, and the colour is that of its mirror reflection in daylight. They and ε are means over polarisations. The film is free-standing and has that mean ε, and the sunlight is AM1.5G. The sphere is far smaller than the wavelength, and a value for a range is a mean over photon energy.", "The lowest plasmon is taken as the first energy at which ε₁ rises through zero with an ε₂ under 2, or under 5 if that zero is sharp. The strongest peak of energy loss can lie far higher."], "values": {"unscreened_plasma_energy_of_free_electrons_eV": 2.14, "least_unscreened_plasma_energy_over_polarisations_eV": 1.99, "polarisation_of_plasmon_and_onset": "along c", "lowest_plasmon_eV": 4.05, "interband_onset_eV": null, "width_of_clear_window_above_plasmon_eV": 0.0, "reflectance_percent": {"450 nm": 55, "550 nm": 69, "633 nm": 72, "650 nm": 72}, "permittivity_at_633_nm": {"ε1": -8.2, "ε2": 5.2}, "interband_ε2": {"0.5 eV": 74, "0.75 eV": 52, "1 eV": 32, "1.25 eV": 17, "1.5 eV": 10, "2 eV": 4.8, "3 eV": 2.6, "5 eV": 1.8}, "plasmonic_quality_−ε1/ε2_at_633_nm": 1.6, "colour_CIELAB": {"L*": 86, "a*": 0, "b*": 11, "C*": 11}, "sunlight_absorbed_by_an_opaque_piece_percent": 30, "daylight_through_a_10_nm_film_percent": 62, "width_of_hyperbolic_range_eV": 0.0, "absorption_of_a_small_sphere_in_water_um2_per_um3": {"400 to 700 nm": 68, "700 to 1350 nm": 6.0}, "mean_interband_ε2_from_800_to_2500_nm": 35}, "structure": {"cell": {"a": 14.062, "c": 4.493}, "sites": [["Sr", "8h", 0.3538, 0.3538, 0], ["Sr", "8i", 0.3356, 0, 0], ["Ag", "2a", 0, 0, 0]], "relaxed_in": "r²SCAN", "starting_structure": "a calculated one from the Alexandria database"}, "ground_state": {"method": "r²SCAN", "program": "dft", "energy_above_hull_meV_per_atom": 108, "magnetic_order": "none"}, "notes_on_the_results": {"notes": ["The free electrons' plasma energy is 2.14 eV (2.0 across c and 2.4 along c). The plasmon is given for light polarised along c, where the crystal conducts best. With the transitions between bands, the lowest plasmon lies at 4.05 eV, where that polarisation's ε₁ rises through zero and ε₂, with the free electrons' part, is 1.1. By axis, the lowest plasmons are: 4.41 eV (a zero at 0.41 eV is too damped) across c and 4.05 eV along c.", "Up to 8 eV, the mean ε₂ of the transitions between bands has a local peak of 2.0 at 4.7 eV. For light polarised along c, the ε₂ of the transitions between bands is already over 1 at 0.3 eV, the lowest energy that is looked at, so no onset is given. It is over 1 at the plasmon, so no clear window, in which it would stay under 1, opens there.", "Between 0.5 and 5 eV, a small sphere of it in water absorbs with its most prominent peak at 3.28 eV, where its cross-section for each volume is 113 μm² per μm³ and ε is −2.3 + 1.6i for the polarisation that absorbs most. The sphere's plasmon needs ε₁ near −3.5 and a small ε₂.", "From 4.05 eV to 4.41 eV, ε₁ is negative for one polarisation and positive for another, and that is the widest of several such stretches. But to count as hyperbolic it has to be larger in size than ε₂ in both, and no such range is 0.05 eV wide. Within that stretch it comes nearest at 4.24 eV, where ε is −0.44 + 1.2i across c and 0.55 + 1.5i along c."]}, "run_times": {"this_property": ["r²SCAN single point with independent-particle optics (9 atoms, 135 k-points, 205 bands, k·p interpolation between the k-points): 3.5 min on 4 vCPUs (Intel Xeon)."]}}